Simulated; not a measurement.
{"formula": "Sc9In3O2", "space_group": "P-3m1", "property": "phonon-limited electrical resistivity", "method": {"name": "An attempt at harmonic phonons and their coupling to the electrons by linear response in r²SCAN, without spin–orbit coupling, and then at the Boltzmann equation, whose result our own script scales to the converged plasma energy", "program": "dft", "known_error": "In our tests it gave 0.35 to 1.6 times the measured resistivities of 37 compounds, and typically 0.85 times."}, "notes": ["Spin fluctuations are left out, and if they are strong here they would add to the resistivity.", "The remaining notes are on the crystal's structure and ground state.", "r²SCAN can give a metal moments that are too large, or that the real one lacks, and can choose the wrong order."], "caution": "Some of these results are doubtful; see the notes after them.", "structure": {"cell": {"a": 6.321, "c": 7.745}, "sites": [["Sc", "3e", 0.5, 0, 0], ["Sc", "6i", 0.1665, 0.8335, 0.3329], ["In", "1a", 0, 0, 0], ["In", "2d", "1/3", "2/3", 0.6663], ["O", "2d", "1/3", "2/3", 0.1608]], "relaxed_in": "r²SCAN", "starting_structure": "a calculated one from the Alexandria database"}, "values": {"resistivity_300K_microohm_cm": null}, "ground_state": {"method": "r²SCAN", "program": "dft", "energy_above_hull_meV_per_atom": 9, "magnetic_order": "ferromagnetic"}, "notes_on_the_results": {"notes": ["No value is given. The ground state has moments, which a run in PBEsol didn't keep, and this calculation is of the crystal without them.", "The run's numbers follow all the same. They may be far off.", "The DFT code relaxed the crystal again in r²SCAN, where its volume is 0.1% smaller. Linear response gave its harmonic phonons and their coupling to the electrons, on a mesh that stands for a supercell 13 Å wide. The electrons' smearing of 0.4 eV, with which the phonons were calculated, can hide a weak charge-density wave. For the sums over the Fermi surface, the phonons and their coupling were interpolated onto a much denser mesh.", "By the Boltzmann equation, phonons give a perfect crystal 105 μΩ cm at 300 K, as the inverse of its mean conductivity. It is 108 in the plane of a and b, and 101 along c.", "Carriers, in r²SCAN: a plasma energy of 2.38 eV, 1.07 states per eV per atom at the Fermi level, and a root mean square speed of 0.20 × 10⁶ m/s. The plasma energy is a root mean square over directions. It is 2.33 in the plane of a and b, and 2.48 along c. The density of states is averaged over much less than 0.1 eV, and a mean over that range differs from it.", "Scattering: λ = 0.54, and λ_tr = 0.53 with each collision counted by how much it turns the current. Half of λ_tr comes from phonons under 22.0 meV. The lifetime, by Drude's formula, is 8.23 fs.", "In μΩ cm, the resistivity is 1207 λ_tr over the square of the plasma energy in eV, times 0.93 for how fully 300 K excites the phonons, and times 1.00 for the rest: the current favours the states that scatter least, and the bands change within kT of the Fermi level. With only the temperature and the phonons' excitation changed, as in Ziman's formula, it rises by 0.381% per K at 300 K, and falls to 13.0 μΩ cm at 77 K, where that formula errs high. Half of the resistivity at 77 K comes from phonons under 18.6 meV.", "The mean free path, weighted by the current, is 2.05 nm. That is so short that a real crystal's resistivity would begin to saturate, below this value. A square wire 8 nm wide along c, the best of three directions at right angles, would have 124 μΩ cm, if its walls scatter every electron diffusely. Wires in other directions may differ: in our two tests on cubic metals, they gave up to 7% more in NiAl, and about twice as much in ReO₃.", "By Drude's formula, the resistivity is scaled from the plasma energy on the Fermi surface's mesh to the converged one. The mean free path isn't scaled, and its change with the mesh isn't given. With an eighth of the points on the mesh for the Fermi surface, the resistivity comes out 1% lower, and the wire's differs by 1%. The density of states on the mesh for the Fermi surface is 3% below the converged one, so λ is probably about as much too low. The figure that is given for the states at the Fermi level is the converged one, and not the mesh's. The phonons' own mesh wasn't refined. The phonons were calculated directly at none of the wavevectors that would double the primitive cell, so an instability there could be missed."]}, "run_times": {"this_property": ["r²SCAN single point (14 atoms, 36 k-points): 6 s on 4 vCPUs (Intel Xeon).", "r²SCAN single point (14 atoms, 448 k-points): 8 s on 16 vCPUs (Intel Xeon).", "r²SCAN relaxation (14 atoms, 144 k-points, 5 steps): 11 s on 16 vCPUs (Intel Xeon).", "r²SCAN DFPT electron–phonon coupling with its ground state, Boltzmann resistivity and Eliashberg equations (14 atoms, 72 k-points, 9-point q-mesh, 1,944-point fine k- and q-mesh): 26 min on 60 vCPUs (AMD EPYC).", "Together these used 26 vCPU-hours."]}}